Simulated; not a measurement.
{"subject": "Diffusion of one Rh adatom on Rh(111) with Au in a quarter of its top layer", "series": ["Rh adatoms on Rh(111), with a solute in a quarter of its top layer, in which the solute changes"], "substrate": "The cell has Au₄Rh₆₀ and one adatom, in 10.69 × 10.69 Å at 60°, and is 22.1 Å high. It was cut from the fcc crystal (a = 3.780 Å in PBEsol), with close-packed rows along x, and its lowest 32 atoms are held. The added element's arrangement is a chosen model, p(2×2), and wasn't compared with others, such as mixed, clustered or misfitted ones. The clean slab was relaxed in each semilocal method, also from one random shake, which found nothing lower by over 0.02 eV. No other reconstruction was tried, whatever the real face does.", "method": {"PBEsol": "Plane-wave PAW in the DFT code, with a cutoff of 420 eV (the middle of a smooth one), 3 × 3 k-points centred on Γ, Gaussian smearing of 0.15 eV extrapolated to zero, and a dipole correction. Spin is collinear, with a free moment. Each site and saddle is converged to 0.03 eV/Å on DFT's own forces, and each saddle's DFT curvature along its path is negative or nearly zero, unless a doubt says otherwise. Forces had an SCF tolerance of 1e-6 eV an atom, which is looser than the default. Each energy had the default, and the program's search for lower electronic states. In a magnetic slab that search keeps the order of the slab's moments.", "r²SCAN+rVV10": "Converged in the same way at its own lattice constant (+0.2%), with a cutoff of 450 eV. PBEsol's points didn't give its barriers, so it had a search of its own, from those paths.", "RPBE": "Converged in the same way at its own lattice constant (+1.9%), with a cutoff of 420 eV. Its points began at PBEsol's, and it had no search of its own for other sites or paths.", "search": "The learned potential PET-MAD-S v1.6.0, corrected to this case's 18 PBEsol points, proposed the structures. From 9 unlike places it found 2 sites and traced 1 path between sites, and 5 exchanges with one surface atom, of which DFT followed the lowest if it came within about 0.6 eV of the hops. Every energy here is DFT's, but which sites a saddle joins, and the stability of each point in other directions, rest on that corrected potential. An exchange that DFT didn't follow can still end far below the adatom's lowest site.", "left_out": "The energies have no zero-point or thermal part, and no spin–orbit coupling. The cell is neutral, and the surface has no defects but those named."}, "known_errors": ["No measurement on a strained, capped, alloyed or partly covered metal was compared. Against 87 measured barriers on flat faces, mostly of metals, r²SCAN+rVV10's median error is 26% (0.08 eV), more often too high than too low, which misses our mark of 20%. Between cases that share an adatom or a substrate and differ by over 0.1 eV, it has the right order in 169 of 186 pairs, with a mean error of 47% of the mean difference. The measurements have errors too, and those of different laboratories sometimes differ severalfold. On the 67 that all three have, the median errors are 25% in r²SCAN+rVV10, 26% in PBEsol and 19% in RPBE.", "Against 26 measured adsorption energies of metal atoms, nearly all on metals, r²SCAN+rVV10's median error is 26% (0.53 eV; always guessing the measured median gives 15%), and it binds too strongly in 21. That misses our mark of 10%.", "A harder search from other starts, begun on another potential, was made for 24 random cases of this sort. It changed none of 31 barriers by over 0.03 eV, and 2 more had a value in only one of the searches. Rearranged structures are only met by chance, and it met one over 0.1 eV below the usual search's lowest in 1 of those cases. In one its lowest site was 1.6 eV (20%) higher.", "In 15 random cases on flat metals, two more layers with a finer k-mesh and more vacuum changed barriers by a mean of 0.01 eV (2% of their mean size) and at most 0.03 eV, and adsorption energies by a mean of 0.04 eV (1% or less of their mean size) and at most 0.14 eV. In 1 case the larger cell gave no barrier. In one more the two cells' lowest sites were unlike structures, 2.8 eV apart.", "In 11 random cases on flat metals, a wider cell changed barriers by a mean of 0.01 eV (3% of their mean size) and at most 0.07 eV, and adsorption energies by a mean of 0.04 eV (1% of their mean size) and at most 0.11 eV. In one more the two cells' lowest sites were unlike structures, 1.1 eV apart."], "meanings": "An adsorption energy is from the clean slab and the free atom, and is negative where the atom binds. A barrier for hopping is the highest saddle on the lowest route that was found from the adatom's lowest site to a copy of it, less that site's energy. A structure counts as rearranged, and not as a site, if an atom of the slab has left its place, or if the adatom lies over 2 Å below where it would touch the slab from above (by covalent radii).", "doubts": ["Some of these results are doubtful; see the notes after them."], "energies_eV": {"barrier for hopping, in the easiest direction": {"PBEsol": 0.728, "RPBE": 0.663}, "adsorption energy": {"PBEsol": -4.949, "r²SCAN+rVV10": -4.132, "RPBE": -3.652}}, "agreement_between_methods": ["The barrier for hopping spans 0.125 eV among these 3 methods, or 19% of their mean size.", "The adsorption energy spans 1.297 eV among these 3 methods, or 31% of their mean size.", "They agree on the sign of each energy that more than one of them gives."], "rates_per_second": {"about": "At 25, 100, 250 and 400 °C, for crossing one copy of that saddle from the site that its barrier counts from, by transition-state theory with no tunnelling or recrossing. Every method takes PBEsol's prefactors, which treat the adatom alone, on a held slab, as a quantum harmonic oscillator. The prefactors haven't been checked against measurements, and an error of 0.1 eV in a barrier changes a rate 49-fold at 25 °C and 5.6-fold at 400 °C.", "hopping, in the easiest direction": {"prefactor": "2.0e12, 2.0e12, 2.0e12, 2.0e12 (from vibrations of 2.6, 2.6 and 6.0 THz at the site, and 3.4 and 5.9 THz across the saddle)", "PBEsol": "1.0e0, 3.0e2, 2.0e5, 7.1e6", "r²SCAN+rVV10": "1.3e2, 1.4e4, 3.1e6, 6.1e7", "RPBE": "1.3e1, 2.2e3, 8.2e5, 2.2e7", "fastest_over_slowest": "1.3e2, 49, 16, 8.6"}}, "routes_in_PBEsol": {"barrier for hopping, in the easiest direction": "Routes of this height span the whole plane. On the corrected potential one of them has 2 moves, of 3.1 and 3.1 Å, and advances by (-5.3, 0.0) Å."}, "sites_and_saddles_in_PBEsol": {"lowest site": {"place": "an fcc hollow (above no atom of the second layer)", "nearest_neighbours_A": "3 Rh at 2.46", "height_over_the_clean_slab's_outermost_atom_A": 1.68, "most_displaced_atom_of_the_slab": "Rh, by 0.05 Å", "adatom's_Bader_charge_e": 0.05, "adatom's_Hirshfeld_moment_muB": 0.0, "change_in_the_work_function_eV": -0.46, "atoms_around_the_adatom_A": "Rh 0.00 0.00 0.00; Rh 0.00 1.57 -1.89; Rh -1.36 -0.79 -1.89; Rh 1.36 -0.79 -1.89; Au 2.68 1.55 -1.64; Au -2.68 1.55 -1.64; Au 0.00 -3.09 -1.64"}, "saddle of the hop": {"energy_over_the_lowest_site_eV": 0.728, "place": "0.4 Å from a bridge", "nearest_neighbours_A": "1 Rh at 2.32, 1 Au at 2.56", "height_over_the_clean_slab's_outermost_atom_A": 1.76, "most_displaced_atom_of_the_slab": "Au, by 0.12 Å", "adatom's_Bader_charge_e": 0.08, "adatom's_Hirshfeld_moment_muB": 0.53, "cell's_moment_muB": 0.78, "change_in_the_work_function_eV": -0.49, "adatom's_rough_share_of_the_motion_along_the_path": 0.97, "atoms_around_the_adatom_A": "Rh 0.00 0.00 0.00; Rh 0.52 0.89 -2.08; Au -0.93 -1.57 -1.80; Rh 1.77 -1.44 -1.95; Rh -2.16 0.80 -1.95; Rh 3.16 0.84 -2.00; Rh -0.86 3.16 -2.01; Au 1.82 3.16 -1.75"}, "other site 1": {"energy_over_the_lowest_site_eV": 0.04, "place": "an hcp hollow (above an atom of the second layer)", "nearest_neighbours_A": "3 Rh at 2.45", "height_over_the_clean_slab's_outermost_atom_A": 1.62, "most_displaced_atom_of_the_slab": "Rh, by 0.08 Å", "adatom's_Bader_charge_e": 0.06, "adatom's_Hirshfeld_moment_muB": 0.0, "change_in_the_work_function_eV": -0.46, "atoms_around_the_adatom_A": "Rh 0.00 0.00 0.00; Rh 1.39 0.80 -1.84; Rh 0.00 -1.61 -1.84; Rh -1.39 0.80 -1.84; Au 2.68 -1.55 -1.58; Au 0.00 3.09 -1.58; Au -2.68 -1.55 -1.58; Rh 0.00 0.00 -4.04"}}, "in_the_other_searches": {"r²SCAN+rVV10": {"lowest site": {"place": "an hcp hollow (above an atom of the second layer)", "nearest_neighbours_A": "3 Rh at 2.46", "size_of_the_adatom's_moment_muB": 1.39}, "saddle of the easiest hop": {"place": "0.4 Å from a bridge", "nearest_neighbours_A": "1 Rh at 2.34, 1 Au at 2.59", "size_of_the_adatom's_moment_muB": 1.39}}}, "clean_surface": {"work_function_eV": {"PBEsol": 5.38, "r²SCAN+rVV10": 5.29, "RPBE": 5.06}, "top_layer's_d_band_centre_from_the_Fermi_level_eV": {"PBEsol": {"Au": -3.76, "Rh": -1.79}}, "largest_Hirshfeld_moment_of_an_atom_muB": {"PBEsol": 0.0, "r²SCAN+rVV10": 0.68, "RPBE": 0.0}}, "free_atom": {"moment_muB": {"PBEsol": 3.0, "r²SCAN+rVV10": 3.0, "RPBE": 3.0}}, "notes_on_the_results": {"doubts": ["The methods give the adatom unlike spins at its lowest site, with 0.0 μB in PBEsol, 1.4 μB in r²SCAN+rVV10 and 0.0 μB in RPBE.", "The clean slab is magnetic in r²SCAN+rVV10 (up to 0.68 μB on an atom), but not in PBEsol and RPBE. That magnetism may be an error of the functional, which its values then carry."]}, "run_times": ["r²SCAN+rVV10 relaxation of a bulk metal in the DFT code (1 atoms): 9 s on 8 vCPUs (AMD EPYC).", "r²SCAN+rVV10 relaxation of a clean slab (64 atoms): 2,374 s on 16 vCPUs (AMD EPYC).", "PBEsol relaxation of a bulk metal in the DFT code (1 atoms): 8 s on 8 vCPUs (AMD EPYC).", "PBEsol relaxation of a clean slab, 2 runs (64 atoms): 31 to 193 s each on 16 vCPUs (AMD EPYC).", "search for sites and paths on the learned potential PET-MAD-S v1.6.0 (65 atoms): 317 s on 8 vCPUs (AMD EPYC).", "PBEsol single points that steer the search in the DFT code, 6 runs (65 atoms): 86 to 239 s each on 16 vCPUs (AMD EPYC, Intel Xeon).", "search for sites and paths on the learned potential PET-MAD-S v1.6.0, corrected to the DFT points so far, 4 runs (65 atoms): 193 to 372 s each on 8 vCPUs (AMD EPYC, Intel Xeon).", "PBEsol points that settle a minimum, and its search for lower states, in the DFT code, 2 runs (65 atoms): 221 to 258 s each on 16 vCPUs (AMD EPYC).", "PBEsol points that settle a saddle, and its search for lower states, in the DFT code (65 atoms): 478 s on 16 vCPUs (Intel Xeon).", "PBEsol single point of a clean slab, with the search for lower states, in the DFT code (64 atoms): 392 s on 16 vCPUs (Intel Xeon).", "PBEsol states of a free atom in the DFT code (1 atoms): 15 s on 8 vCPUs (AMD EPYC).", "PBEsol single points for the adatom's vibrations in the DFT code, 2 runs (65 atoms): 194 to 270 s each on 16 vCPUs (AMD EPYC, Intel Xeon).", "r²SCAN+rVV10 single point of a clean slab, with the search for lower states, in the DFT code (64 atoms): 370 s on 16 vCPUs (Intel Xeon).", "r²SCAN+rVV10 states of a free atom in the DFT code (1 atoms): 35 s on 8 vCPUs (AMD EPYC).", "r²SCAN+rVV10 points that settle a minimum, and its search for lower states, in the DFT code, 2 runs (65 atoms): 508 to 2,457 s each on 16 vCPUs (AMD EPYC).", "r²SCAN+rVV10 points that settle a saddle, and its search for lower states, in the DFT code (65 atoms): 593 s on 16 vCPUs (AMD EPYC).", "r²SCAN+rVV10 single points that steer the search in the DFT code, 5 runs (65 atoms): 366 to 522 s each on 16 vCPUs (AMD EPYC, Intel Xeon).", "RPBE relaxation of a bulk metal in the DFT code (1 atoms): 8 s on 8 vCPUs (AMD EPYC).", "RPBE relaxation of a clean slab, 2 runs (64 atoms): 39 to 288 s each on 16 vCPUs (AMD EPYC).", "RPBE single point of a clean slab, with the search for lower states, in the DFT code (64 atoms): 300 s on 16 vCPUs (AMD EPYC).", "RPBE states of a free atom in the DFT code (1 atoms): 13 s on 8 vCPUs (AMD EPYC).", "RPBE points that settle a minimum, and its search for lower states, in the DFT code, 2 runs (65 atoms): 296 to 304 s each on 16 vCPUs (AMD EPYC).", "RPBE points that settle a saddle, and its search for lower states, in the DFT code (65 atoms): 436 s on 16 vCPUs (Intel Xeon)."]}